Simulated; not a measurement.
{"formula": "CsC2N5", "space_group": "C2/c", "property": "infrared spectrum", "method": {"name": "r²SCAN, from the harmonic vibrations at Γ and the Born charges", "program": "dft", "known_error": "In our tests of r²SCAN on 200 measured infrared and Raman lines of 41 crystals, half of the frequencies were within 1.6% and nine in ten within 7%, soft ones worst, but no intensity was compared with a measurement."}, "notes": ["By symmetry, the optical modes are 10Ag + 14Bg, seen in Raman spectra alone; and 9Au + 12Bu, seen in infrared spectra alone.", "Only a few kinds of bond are examined in naming a mode's motion, so it may also stretch others.", "The lines are at their harmonic, transverse frequencies. Stability away from Γ wasn't calculated. Intensities are areas, averaged over directions and for a mole of the formula as it's written. A relative one has the largest as 100, and is null where symmetry forbids the line. Brackets give the direction of the field that is absorbed. Only the main shares of the kinetic energy are given.", "The remaining notes are on the crystal's structure and ground state.", "The gap in r²SCAN is typically 20 to 30% too narrow, by our tests."], "values": {"infrared_active_lines": 21, "strongest_line_cm-1": 2296, "its_intensity_km_per_mol": 204, "total_intensity_km_per_mol": 487, "highest_polar_longitudinal_frequency_cm-1": 2301, "lines": [{"frequency_cm-1": 44, "symmetry": "Bg", "relative_intensity": null, "raman_active": true, "kinetic_energy": "Cs 79%"}, {"frequency_cm-1": 52, "symmetry": "Ag", "relative_intensity": null, "raman_active": true, "kinetic_energy": "Cs 72%, N 21%"}, {"frequency_cm-1": 57, "symmetry": "Bg", "relative_intensity": null, "raman_active": true, "kinetic_energy": "Cs 93%"}, {"frequency_cm-1": 62, "symmetry": "Bu (⊥ b)", "relative_intensity": 12, "raman_active": false, "kinetic_energy": "N 42%, Cs 39%, C 19%", "motion": "shifts C₂N₅ groups"}, {"frequency_cm-1": 66, "symmetry": "Bg", "relative_intensity": null, "raman_active": true, "kinetic_energy": "N 69%, C 26%", "motion": "turns C₂N₅ groups"}, {"frequency_cm-1": 68, "symmetry": "Bg", "relative_intensity": null, "raman_active": true, "kinetic_energy": "N 64%, C 27%"}, {"frequency_cm-1": 78, "symmetry": "Bu (⊥ b)", "relative_intensity": 1, "raman_active": false, "kinetic_energy": "N 85%", "motion": "turns C₂N₅ groups"}, {"frequency_cm-1": 81, "symmetry": "Bu (⊥ b)", "relative_intensity": 6, "raman_active": false, "kinetic_energy": "N 58%, C 22%, Cs 20%"}, {"frequency_cm-1": 91, "symmetry": "Au (∥ b)", "relative_intensity": 20, "raman_active": false, "kinetic_energy": "N 44%, Cs 41%, C 15%", "motion": "shifts C₂N₅ groups"}, {"frequency_cm-1": 91, "symmetry": "Ag", "relative_intensity": null, "raman_active": true, "kinetic_energy": "N 55%, Cs 27%, C 18%", "motion": "shifts C₂N₅ groups"}, {"frequency_cm-1": 97, "symmetry": "Ag", "relative_intensity": null, "raman_active": true, "kinetic_energy": "N 99%", "motion": "turns C₂N₅ groups"}, {"frequency_cm-1": 99, "symmetry": "Bg", "relative_intensity": null, "raman_active": true, "kinetic_energy": "N 87%"}, {"frequency_cm-1": 107, "symmetry": "Bu (⊥ b)", "relative_intensity": 14, "raman_active": false, "kinetic_energy": "N 77%, Cs 20%"}, {"frequency_cm-1": 113, "symmetry": "Bg", "relative_intensity": null, "raman_active": true, "kinetic_energy": "N 85%", "motion": "shifts C₂N₅ groups"}, {"frequency_cm-1": 137, "symmetry": "Au (∥ b)", "relative_intensity": 0, "raman_active": false, "kinetic_energy": "N 100%", "motion": "turns C₂N₅ groups"}, {"frequency_cm-1": 201, "symmetry": "Bu (⊥ b)", "relative_intensity": 5, "raman_active": false, "kinetic_energy": "N 78%, C 22%", "motion": "bends C₂N₅ groups"}, {"frequency_cm-1": 202, "symmetry": "Bg", "relative_intensity": null, "raman_active": true, "kinetic_energy": "N 62%, C 37%", "motion": "bends C₂N₅ groups"}, {"frequency_cm-1": 210, "symmetry": "Bu (⊥ b)", "relative_intensity": 13, "raman_active": false, "kinetic_energy": "N 63%, C 37%", "motion": "bends C₂N₅ groups"}, {"frequency_cm-1": 212, "symmetry": "Bg", "relative_intensity": null, "raman_active": true, "kinetic_energy": "N 79%, C 21%", "motion": "bends C₂N₅ groups"}, {"frequency_cm-1": 528, "symmetry": "Bg", "relative_intensity": null, "raman_active": true, "kinetic_energy": "C 68%, N 32%", "motion": "bends C₂N₅ groups"}, {"frequency_cm-1": 529, "symmetry": "Bu (⊥ b)", "relative_intensity": 5, "raman_active": false, "kinetic_energy": "C 67%, N 33%", "motion": "bends C₂N₅ groups"}, {"frequency_cm-1": 571, "symmetry": "Bu (⊥ b)", "relative_intensity": 3, "raman_active": false, "kinetic_energy": "C 73%, N 27%", "motion": "bends C₂N₅ groups"}, {"frequency_cm-1": 572, "symmetry": "Bg", "relative_intensity": null, "raman_active": true, "kinetic_energy": "C 73%, N 27%", "motion": "bends C₂N₅ groups"}, {"frequency_cm-1": 610, "symmetry": "Au (∥ b)", "relative_intensity": 5, "raman_active": false, "kinetic_energy": "N 75%, C 25%", "motion": "bends C₂N₅ groups"}, {"frequency_cm-1": 611, "symmetry": "Ag", "relative_intensity": null, "raman_active": true, "kinetic_energy": "N 75%, C 25%", "motion": "bends C₂N₅ groups"}, {"frequency_cm-1": 748, "symmetry": "Au (∥ b)", "relative_intensity": 0, "raman_active": false, "kinetic_energy": "N 100%", "motion": "bends C₂N₅ groups"}, {"frequency_cm-1": 749, "symmetry": "Ag", "relative_intensity": null, "raman_active": true, "kinetic_energy": "N 100%", "motion": "bends C₂N₅ groups"}, {"frequency_cm-1": 752, "symmetry": "Bu (⊥ b)", "relative_intensity": 3, "raman_active": false, "kinetic_energy": "C 57%, N 43%", "motion": "bends C₂N₅ groups"}, {"frequency_cm-1": 756, "symmetry": "Bg", "relative_intensity": null, "raman_active": true, "kinetic_energy": "C 56%, N 44%", "motion": "bends C₂N₅ groups"}, {"frequency_cm-1": 1056, "symmetry": "Au (∥ b)", "relative_intensity": 0, "raman_active": false, "kinetic_energy": "N 98%", "motion": "stretches N–N antisymmetrically"}, {"frequency_cm-1": 1059, "symmetry": "Bu (⊥ b)", "relative_intensity": 1, "raman_active": false, "kinetic_energy": "N 91%", "motion": "bends C₂N₅ groups"}, {"frequency_cm-1": 1061, "symmetry": "Ag", "relative_intensity": null, "raman_active": true, "kinetic_energy": "N 98%", "motion": "stretches N–N antisymmetrically"}, {"frequency_cm-1": 1062, "symmetry": "Bg", "relative_intensity": null, "raman_active": true, "kinetic_energy": "N 92%", "motion": "bends C₂N₅ groups"}, {"frequency_cm-1": 1082, "symmetry": "Au (∥ b)", "relative_intensity": 4, "raman_active": false, "kinetic_energy": "N 96%"}, {"frequency_cm-1": 1084, "symmetry": "Ag", "relative_intensity": null, "raman_active": true, "kinetic_energy": "N 97%"}, {"frequency_cm-1": 1163, "symmetry": "Bg", "relative_intensity": null, "raman_active": true, "kinetic_energy": "N 98%", "motion": "stretches N–N"}, {"frequency_cm-1": 1164, "symmetry": "Bu (⊥ b)", "relative_intensity": 6, "raman_active": false, "kinetic_energy": "N 98%", "motion": "stretches N–N"}, {"frequency_cm-1": 1208, "symmetry": "Ag", "relative_intensity": null, "raman_active": true, "kinetic_energy": "N 100%", "motion": "stretches N–N symmetrically"}, {"frequency_cm-1": 1209, "symmetry": "Au (∥ b)", "relative_intensity": 7, "raman_active": false, "kinetic_energy": "N 100%", "motion": "stretches N–N symmetrically"}, {"frequency_cm-1": 1369, "symmetry": "Bg", "relative_intensity": null, "raman_active": true, "kinetic_energy": "C 59%, N 41%", "motion": "stretches C–N antisymmetrically"}, {"frequency_cm-1": 1371, "symmetry": "Bu (⊥ b)", "relative_intensity": 30, "raman_active": false, "kinetic_energy": "C 58%, N 42%", "motion": "stretches C–N antisymmetrically"}, {"frequency_cm-1": 1427, "symmetry": "Au (∥ b)", "relative_intensity": 1, "raman_active": false, "kinetic_energy": "C 80%, N 20%", "motion": "stretches C–N symmetrically"}, {"frequency_cm-1": 1429, "symmetry": "Ag", "relative_intensity": null, "raman_active": true, "kinetic_energy": "C 80%, N 20%", "motion": "stretches C–N symmetrically"}, {"frequency_cm-1": 2296, "symmetry": "Au (∥ b)", "relative_intensity": 100, "raman_active": false, "kinetic_energy": "C 63%, N 37%", "motion": "stretches C–N"}, {"frequency_cm-1": 2296, "symmetry": "Ag", "relative_intensity": null, "raman_active": true, "kinetic_energy": "C 63%, N 37%", "motion": "stretches C–N"}]}, "structure": {"cell": {"a": 8.424, "b": 11.095, "c": 6.908, "beta": 120.76}, "sites": [["Cs", "4e", 0, 0.1122, 0.25], ["C", "4e", 0, 0.5779, 0.25], ["C", "4e", 0, 0.7052, 0.25], ["N", "4e", 0, 0.8095, 0.25], ["N", "8f", 0.0871, 0.3981, 0.2758], ["N", "8f", 0.147, 0.4894, 0.7937]], "relaxed_in": "r²SCAN", "starting_structure": "a measured one from the Crystallography Open Database"}, "ground_state": {"method": "r²SCAN", "program": "dft", "energy_above_hull_meV_per_atom": 246, "magnetic_order": "none"}, "notes_on_the_results": {"notes": ["The Born charges, as means over directions and each element's atoms, are 1.41 for Cs, 0.36 for C and −0.43 for N. A line's dipole needn't follow from the mean Born charges, since their principal values run from −0.15 to 1.20 for C and from −1.13 to −0.03 for N."]}, "run_times": {"this_property": ["r²SCAN DFPT Γ-point phonons, permittivity and Born charges with their ground state (16 atoms, 36 k-points, further k-points of its own for the field's response): 25 s on 16 vCPUs (AMD EPYC)."]}}